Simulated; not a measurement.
{"formula": "Ge7Si9", "space_group": "P1", "property": "effective masses", "method": {"name": "r²SCAN without spin–orbit coupling or phonons, as the bare bands' conductivity masses, averaged over each edge's carriers at 300 K", "program": "The DFT code and BoltzTraP2 26.3.1", "known_error": "In our tests against HSE06 with spin–orbit coupling, r²SCAN's mean masses were 8% off for the electrons of 12 semiconductors and 13% off for the holes of nine, which were mostly too light."}, "notes": ["A carrier's mass is the harmonic mean over directions.", "The distance to the next band is the least at one k-point, among the states within 0.1 eV of the edge.", "Coordinates of k are in the reciprocal axes of the conventional cell."], "values": {"electron_mass_mₑ": 0.31, "electron_masses_by_direction_mₑ": {"at 9° from b": 0.27, "at 31° from the normal to the bc plane": 0.29, "at 19° from the normal to the ab plane": 0.39}, "electron_density_of_states_mass_mₑ": 0.92, "effective_density_of_conduction_states_at_300_K_per_cm3": 2.2e+19, "conduction_bottom_at": "near k = (0.4, 0, −0.39)", "distance_to_the_next_conduction_band_eV": 0.04, "hole_mass_mₑ": 0.29, "hole_masses_by_direction_mₑ": {"at 23° from [1−11]": 0.26, "at 6° from [011]": 0.29, "at 9° from the normal to the bc plane": 0.34}, "hole_density_of_states_mass_mₑ": 0.84, "effective_density_of_valence_states_at_300_K_per_cm3": 1.9e+19, "valence_top_at": "Γ", "distance_to_the_next_valence_band_eV": 0.0}, "structure": {"cell": {"a": 6.78, "b": 7.827, "c": 13.557, "alpha": 90.01, "beta": 99.57, "gamma": 106.76}, "sites": [["Ge", "1a", 0, 0, 0], ["Ge", "1a", 0.0015, 0.2531, 0.2555], ["Ge", "1a", 0.1215, 0.5346, 0.8435], ["Ge", "1a", 0.1258, 0.2879, 0.0949], ["Ge", "1a", 0.4923, 0.8747, 0.1268], ["Ge", "1a", 0.4906, 0.127, 0.874], ["Ge", "1a", 0.4923, 0.8735, 0.6248], ["Ge", "1a", 0.4969, 0.6277, 0.3798], ["Ge", "1a", 0.6184, 0.1606, 0.2229], ["Ge", "1a", 0.6187, 0.9049, 0.9677], ["Ge", "1a", 0.6229, 0.412, 0.9706], ["Ge", "1a", 0.6242, 0.1624, 0.7174], ["Ge", "1a", 0.6278, 0.6572, 0.2218], ["Ge", "1a", 0.993, 0.5011, 0.5024], ["Si", "1a", 0.003, 0.7542, 0.253], ["Si", "1a", 0.1157, 0.0312, 0.8411], ["Si", "1a", 0.1154, 0.7848, 0.5952], ["Si", "1a", 0.1186, 0.7798, 0.0965], ["Si", "1a", 0.1218, 0.5375, 0.3464], ["Si", "1a", 0.1242, 0.0302, 0.3485], ["Si", "1a", 0.1238, 0.2815, 0.5957], ["Si", "1a", 0.494, 0.1265, 0.3802], ["Si", "1a", 0.494, 0.3795, 0.6253], ["Si", "1a", 0.4971, 0.6265, 0.873], ["Si", "1a", 0.4998, 0.3795, 0.127], ["Si", "1a", 0.6166, 0.4047, 0.4721], ["Si", "1a", 0.621, 0.6556, 0.7192], ["Si", "1a", 0.6255, 0.9124, 0.4704], ["Si", "1a", 0.9918, 0.7533, 0.7489], ["Si", "1a", 0.9965, 0.0027, 0.5023], ["Si", "1a", 0.9983, 0.5058, 0.0015], ["Si", "1a", 0.9989, 0.2509, 0.7496]], "relaxed_in": "r²SCAN", "starting_structure": "a calculated one from the Open Quantum Materials Database"}, "ground_state": {"method": "r²SCAN", "program": "dft", "energy_above_hull_meV_per_atom": 9, "magnetic_order": "none"}, "notes_on_the_results": {"notes": ["The remaining notes are on the crystal's structure and ground state.", "At its size, the gap in r²SCAN is typically 20 to 40% too narrow, by our tests, and can be under half the real one."]}, "run_times": {"this_property": ["r²SCAN single point with band energies, 7 runs (32 atoms, 32 k-points): from 21 s (bands at 1 k-point) to 3.2 min (bands at 320 k-points) on 16 vCPUs (AMD EPYC), summing to 11 min.", "BoltzTraP2, band interpolation and Boltzmann transport (32 atoms, 8 bands, 617 irreducible k-points): 26 s on 4 vCPUs (AMD EPYC).", "Together these used 3.0 vCPU-hours."]}}